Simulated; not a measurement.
{"formula": "HfTiCl6", "space_group": "P-31c", "property": "magnetocrystalline anisotropy and orbital moments", "method": {"name": "r²SCAN with spin–orbit coupling, in the projected form, by second variation", "program": "dft", "known_error": "Our tests hardly cover such a crystal, and so don't give its error. r²SCAN has no unique form for spins that can tilt. On 60 random magnets with small cells, in the DFT code but with older PAW data and coarser k-meshes, the spin–orbit part in its multicollinear form, which we trust less, differed from the projected form's by a median of 21%, and had the other sign for 6. In the projected form, second variation came within 10% of self-consistent runs for 56 of the 58 of those that had both."}, "notes": ["These values belong to the calculated collinear order, which may well not be the real one, and another order would have others.", "Spin–orbit coupling is added to the collinear state by second variation. In r²SCAN the spin moments within atomic spheres are Ti ±1.46 μB. This calculation leaves out the U, so its moments and gap differ from the ground state's. Without spin–orbit coupling, and on a rough k-mesh, the gap is about 0.7 eV.", "With so heavy an element, second variation can be a third off a self-consistent result.", "The anisotropy is for 0 K, and includes the dipolar energy. We haven't tested the orbital moments against measurements.", "The remaining notes are on the crystal's structure and ground state.", "In our tests on five chlorides and bromides, the gap in r²SCAN with a U was up to 1.5 eV too narrow.", "r²SCAN+U+rVV10 can choose the wrong magnetic order, or give one to a crystal that really has none."], "caution": "Some of these results are doubtful; see the notes after them.", "values": {"anisotropy_constant_MJ_per_m3": 0.02, "anisotropy_energy_meV_per_magnetic_atom": 0.025, "easy_axis": "[120]", "hard_axis": "[1 0 0.47]", "direction_is_clear_of_the_known_error": false, "orbital_moments_μB": {"spins along [120]": {"Ti": -0.02}, "spins along [1 0 −0.63]": {"Ti": -0.024}}}, "structure": {"cell": {"a": 6.293, "c": 11.664}, "sites": [["Hf", "2c", "1/3", "2/3", 0.25], ["Ti", "2a", 0, 0, 0.25], ["Cl", "12i", 0.0151, 0.3444, 0.1292]], "relaxed_in": "r²SCAN+U+rVV10 (U = 1.4 eV on Ti)", "starting_structure": "a calculated one from the Open Quantum Materials Database"}, "ground_state": {"method": "r²SCAN+U+rVV10", "program": "dft", "energy_above_hull_meV_per_atom": 0, "magnetic_order": "antiferromagnetic"}, "notes_on_the_results": {"notes": ["In the calculated order, spins are opposed in all of the Ti–Ti pairs at 5.83 Å and in 2/3 at 6.29 Å. The real crystal's pattern can be another.", "These values may be far off, even in sign, since it is an insulator whose Ti has 2 of one spin's d orbitals, and none of the other's, over 80% full.", "The easiest direction comes out as [120]. Spins along [1 0 −0.63] cost 0.0253 meV per magnetic atom more, and along [1 0 0.47], the hardest, 0.0323. The barrier between the first two is K = 0.0202 MJ/m³. K is less than semilocal functionals usually miss by in an insulator, so which direction is easier isn't settled. The order has less symmetry than the crystal, and this is for the domain whose spins are reversed by the shortest step along [110] and kept by that along a.", "In meV per magnetic atom, the energy along [1 0 −0.63] less that along [120] is made of +0.0262 from spin–orbit coupling in second variation and −0.0010 from the dipolar fields between the atoms (without a sample's shape). Half the change in each element's spin–orbit energy is Hf +0.0126, Ti +0.0035, Cl +0.0103. That splits what two elements cause together equally between them, and would add up to the first part if second order were exact.", "Orbital moments are means over a site's atoms, projected on orthogonalised (Löwdin) atomic orbitals, in second variation, and positive where parallel to the atom's spin.", "The dipolar part is summed over the spin density of the run without spin–orbit coupling. It leaves out each atom's field on itself, taking an atom to be all the points that lie nearest to it. With touching spheres as the atoms, it would be −0.0021 meV per magnetic atom, in place of −0.0010.", "In its projected form, r²SCAN sees the spin density only along the direction that is being tested, so a tilt of the spins away from that direction has no exchange field.", "By the DFT code's own check, the state without spin–orbit coupling may be unstable. No lower one was sought, and it could have another anisotropy.", "The finest k-mesh has 192 points, with a smearing of 0.05 eV. The directions are compared by their free energies at that smearing. The PAW data and the cutoff, of 396 eV, are the defaults of the DFT code."]}, "run_times": {"this_property": ["r²SCAN single point, 2 runs (32 atoms, spin-polarised): 15 s (18 k-points) and 17 s (24 k-points) on 8 vCPUs (Intel Xeon).", "NumPy and SciPy, dipolar sum over the spin density: 12 s on 8 vCPUs (Intel Xeon).", "r²SCAN single point with force-theorem magnetic anisotropy, continued from the converged state, 2 runs (32 atoms, 24 k-points, spin-polarised): 66 s and 2.6 min (192-point k-mesh for the non-self-consistent bands) on 8 vCPUs (Intel Xeon).", "Together these used 35 vCPU-minutes."]}}